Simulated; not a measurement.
{"formula": "Zn2SnTe4", "space_group": "P-42m", "property": "relaxed structure and formation energy", "method": {"name": "r²SCAN+rVV10", "program": "dft", "known_error": "On compounds with a large volume per atom in our tests, it missed measured formation enthalpies by 0.06 eV per atom and volumes by 1.7% on average. Its competing phases and elements may have used any of our builds. Put on one zero, their energies agreed within 0.13 meV per atom in nine of ten, but about one magnetic run in fifty ended in another state."}, "notes": ["A learned potential took the relaxation's first steps, and DFT finished it. No distortion of lower symmetry was looked for, except any that an order of spins or orbitals brings, so the crystal may be unstable against one.", "The values with spin–orbit coupling rest on a further run, with no atom moved. All the others leave it out.", "The hull is built from a list of measured and predicted phases of these elements, in the same method. Most of those were relaxed by a learned potential and then loosely by DFT, which in a few left the potential's cell as it was.", "The formation energy is relative to hcp Zn, grey Sn and trigonal Te.", "Our list of phases has no other structure of this formula, so none was compared."], "caution": "Some of these results are doubtful; see the notes after them.", "values": {"formation_energy_eV_per_atom": -0.359, "energy_above_hull_meV_per_atom": 30, "cohesive_energy_eV_per_atom": 2.77, "band_gap_eV": 0.0, "states_at_fermi_level_per_eV_per_atom": 0.005, "unenhanced_sommerfeld_coefficient_mJ_per_K2_per_mol_of_atoms": 0.011, "density_g_per_cm3": 5.73, "volume_Å3_per_atom": 31.47, "magnetic_order": "none", "formation_energy_with_spin_orbit_eV_per_atom": -0.353, "band_gap_with_spin_orbit_eV": 0.0, "states_at_fermi_level_with_spin_orbit_per_eV_per_atom": 0.009, "dimensions_of_bonding": 3, "is_polar": false, "nearest_neighbours_Å": {"Zn–Te": 2.65, "Sn–Te": 2.78}, "neighbours": {"Zn": "4 Te at 2.65 Å [ZnTe₄ tetrahedron, angles 102 to 118°]", "Sn": "4 Te at 2.78 Å [SnTe₄ tetrahedron, angles 106 to 117°]", "Te": "2 Zn at 2.65 Å and 1 Sn at 2.78 Å"}, "lowest_mixture_of_other_formulas": [{"formula": "ZnTe", "space_group": "F-43m", "share_of_atoms": 0.571, "formation_energy_eV_per_atom": -0.534, "structure_is_from": "the Materials Project"}, {"formula": "Sn3Te4", "space_group": "R-3m", "share_of_atoms": 0.333, "formation_energy_eV_per_atom": -0.252, "structure_is_from": "Alexandria"}, {"formula": "Te", "share_of_atoms": 0.095}], "energy_above_that_mixture_meV_per_atom": 30}, "structure": {"cell": {"a": 6.055, "c": 6.008}, "sites": [["Zn", "2e", 0.5, 0, 0], ["Sn", "1b", 0.5, 0.5, 0.5], ["Te", "4n", 0.2241, 0.2241, 0.257]], "relaxed_in": "r²SCAN+rVV10", "before_relaxation": {"source": "a calculated one from the Alexandria database", "space_group": "P-42m", "cell": {"a": 6.139, "c": 6.108}, "sites": [["Zn", "2e", 0.5, 0, 0], ["Sn", "1b", 0.5, 0.5, 0.5], ["Te", "4n", 0.2235, 0.2235, 0.257]]}}, "notes_on_the_results": {"notes": ["The states at the Fermi level are averaged over about 0.1 eV. The mesh of k-points doesn't resolve so few, so they and the Sommerfeld coefficient are only rough.", "Through its 4 Te, Zn shares corners with 4 Zn (Zn–Te–Zn 108°) and 4 Sn. Through its 4 Te, Sn shares corners with 8 Zn.", "No lower state came from starting with parallel spins.", "Any gap is under 0.05 eV, as the valence and conduction bands touch or nearly do. They are at most 0.03 eV apart.", "With spin–orbit coupling any gap is at most 0.05 eV.", "Its bands, in r²SCAN+rVV10, touch or overlap only slightly, and that functional can close a real gap."]}, "run_times": {"relaxation_and_ground_state": ["r²SCAN+rVV10 single point, 5 runs (7 atoms): from 10 s (128 k-points, light settings) to 32 s (392 k-points) on 4 vCPUs, summing to 97 s.", "r²SCAN+rVV10 relaxation (7 atoms, 180 k-points, 6 steps): 14 s on 16 vCPUs (AMD EPYC).", "r²SCAN+rVV10 single point with band energies, 2 runs (7 atoms, 200 k-points): 14 s (bands at 113 k-points) and 17 s (bands at 333 k-points) on 16 vCPUs (AMD EPYC).", "r²SCAN+rVV10 single point with band energies (7 atoms, 200 k-points, bands at 3 k-points): 13 s on 4 vCPUs (AMD EPYC).", "r²SCAN+rVV10 single point with density of states (7 atoms, 5×5×5 k-mesh, 10×10×10 k-mesh for the density of states): 14 s on 16 vCPUs (AMD EPYC).", "r²SCAN+rVV10+SOC single point with density of states (7 atoms, 5×5×5 k-mesh, 10×10×10 k-mesh for the density of states): 75 s on 16 vCPUs (AMD EPYC).", "r²SCAN+rVV10+SOC single point with band energies, 2 runs (7 atoms, 5×5×5 k-mesh): 11 s (with a search for the band edges over many further k-points) and 13 s (bands at 11 k-points) on 16 vCPUs (AMD EPYC).", "Together these used 49 vCPU-minutes."]}}